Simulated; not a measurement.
{"formula": "Ta5Ge3", "space_group": "I4/mcm", "property": "relaxed structure and ground state", "method": {"name": "SCAN", "program": "VASP 6.6.1", "in_general": "The crystal is relaxed with density functional theory in VASP, a plane-wave PAW code, using SCAN, a meta-GGA functional, with spin. DFT starts from a learned potential's guess (PET-MAD or PET-OMat) where that lies near the starting structure, and from the starting structure too where the guess goes far. A few collinear magnetic orders are tried wherever a moment survives, and the relaxation keeps the starting symmetry unless such an order lowers it. All this is at 0 K, for perfectly ordered crystals, without zero-point energy, spin–orbit coupling, a Hubbard U or long-range dispersion forces. VASP gives the energies, forces and stresses, and our own optimiser moves the atoms and the cell, with the stress corrected for the finite cutoff."}, "values": {"volume_Å3_per_atom": 16.16, "density_g_per_cm3": 14.42, "formation_energy_eV_per_atom": -0.429, "band_gap_eV": 0.0, "magnetic_order": "none"}, "structure": {"cell": {"a": 6.598, "c": 11.88}, "sites": [["Ta", "4c", 0, 0, 0], ["Ta", "16l", 0.1611, 0.6611, 0.1541], ["Ge", "4a", 0, 0, 0.25], ["Ge", "8h", 0.3639, 0.8639, 0]], "relaxed_in": "SCAN", "starting_structure": "a calculated one from the Materials Project", "before_relaxation": {"space_group": "I4/mcm", "cell": {"a": 6.635, "c": 12.017}, "sites": [["Ta", "4c", 0, 0, 0], ["Ta", "16l", 0.1608, 0.6608, 0.1538], ["Ge", "4a", 0, 0, 0.25], ["Ge", "8h", 0.3641, 0.8641, 0]]}}, "notes_on_the_results": {"notes": ["Relaxed Ta₅Ge₃: space group I4/mcm, 16 atoms in the primitive cell, 16.16 Å³ per atom, 14.42 g/cm³", "Neighbours: Ta1 has 6 Ge (4 at 2.56 and 2 at 2.97 Å) and 8 Ta at 3.08 Å. Ta2 has 5 Ge (1 at 2.63, 2 at 2.69 and 2 at 2.73 Å) and 10 Ta (6 at 2.82 to 3.12 and 4 at 3.50 Å). Ge1 has 10 Ta (8 at 2.73 and 2 at 2.97 Å). Ge2 has 1 Ge at 2.54 Å and 8 Ta (2 at 2.56, 2 at 2.63 and 4 at 2.69 Å).", "Formation energy: −0.429 eV per atom, from bcc Ta (space group Im-3m) and Ge (space group Fd-3m).", "Magnetism: no moments. No lower state came from starting with parallel spins.", "Band gap (SCAN): none, so it is a metal. The density of states at the Fermi level, averaged over about 0.1 eV, is 0.40 per eV per atom."]}, "run_times": {"this_calculation": ["VASP, SCAN single point, 2 runs (16 atoms, light settings): 8.6 min (16 k-points, spin-polarised) and 14 min (5×5×5 k-mesh) on 4 vCPUs (Intel Xeon).", "VASP, SCAN single point, 2 runs (16 atoms): 7.2 min (5×5×5 k-mesh, spin-polarised, light settings) and 35 min (200 k-points) on 16 vCPUs.", "The learned potential PET-OMat, finite-difference Hessian to precondition DFT's relaxation, 2 runs (16 atoms): 10 to 11 s each on 4 vCPUs (AMD EPYC).", "VASP, SCAN relaxation, 2 runs (16 atoms): 21 min (75 k-points, 3 steps) and 42 min (200 k-points, 4 steps) on 16 vCPUs (Intel Xeon).", "VASP, SCAN single point with band energies (16 atoms, 200 k-points, bands at 61 k-points): 26 min on 16 vCPUs (AMD EPYC).", "Together these used 37 vCPU-hours."]}}